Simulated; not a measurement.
{"formula": "CH8N3O3P", "space_group": "P2_1", "property": "Bader charges", "method": {"name": "r²SCAN+rVV10, with Bader's analysis of the density", "program": "our DFT code", "known_error": "In our tests on over 100 crystals, our DFT code's and VASP's mean charges of an element differed by 0.01 e in the median, and by about 0.3 e at most, in perchlorates, where our DFT code's match a calculation with all the electrons."}, "notes": ["Sites are numbered by element in the order of the structure's list, and are given only where an element's atoms differ by 0.05 e or more.", "A Bader charge is not an oxidation state: in a salt it's usually smaller, and in an alloy it also counts how the atoms share the space.", "Our own script averages the atoms' charges, and gives any maximum of the density on a bond between two like atoms of a non-metal or metalloid to those atoms.", "The remaining notes are on the crystal's structure and ground state.", "In a crystal of molecules, the gap in r²SCAN+rVV10 was typically 35 to 45% narrower than by G₀W₀ in our tests."], "structure": {"cell": {"a": 4.262, "b": 7.372, "c": 9.167, "beta": 99.08}, "sites": [["C", "2a", 0.1871, 0, 0.3226], ["H", "2a", 0.0472, 0.6389, 0.8554], ["H", "2a", 0.0815, 0.7031, 0.6097], ["H", "2a", 0.1228, 0.0586, 0.5299], ["H", "2a", 0.1858, 0.9571, 0.102], ["H", "2a", 0.2211, 0.4533, 0.1419], ["H", "2a", 0.4537, 0.846, 0.4769], ["H", "2a", 0.4465, 0.2124, 0.9383], ["H", "2a", 0.4899, 0.7924, 0.294], ["P", "2a", 0.4462, 0.9435, 0.8298], ["O", "2a", 0.3345, 0.889, 0.6726], ["O", "2a", 0.3377, 0.8234, 0.947], ["O", "2a", 0.3318, 0.1459, 0.8479], ["N", "2a", 0.0773, 0.1016, 0.4233], ["N", "2a", 0.1081, 0.0371, 0.1794], ["N", "2a", 0.3776, 0.8602, 0.367]], "relaxed_in": "r²SCAN+rVV10", "starting_structure": "a measured one from the Crystallography Open Database"}, "values": {"mean_charges_e": {"C": 1.84, "H": 0.39, "P": 3.65, "O": -1.52, "N": -1.34}, "charges_of_unlike_sites_e": {"H1": 0.5, "H2": 0.52, "H3": 0.5, "H4": 0.5, "H5": -0.58, "H6": 0.5, "H7": 0.67, "H8": 0.49, "O1": -1.55, "O2": -1.54, "O3": -1.48}, "mean_basin_volumes_Å3": {"C": 4.5, "H": 3.4, "P": 3.8, "O": 17.8, "N": 17.5}}, "ground_state": {"method": "r²SCAN+rVV10", "program": "our DFT code", "energy_above_hull_meV_per_atom": 74, "magnetic_order": "none"}, "notes_on_the_results": {"notes": ["The remaining notes are on the crystal's structure and ground state.", "Its volume ends 7% smaller than in the measured structure from which it began. The calculation leaves out thermal and zero-point expansion."]}, "run_times": {"this_property": ["Our DFT code, r²SCAN+rVV10 single point with Bader charges (32 atoms, 144 k-points): 14 s on 16 vCPUs (AMD EPYC)."]}}